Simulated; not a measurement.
{"property": "hyperfine couplings of a paramagnetic defect, as ESR and ENDOR would see them", "host": "diamond", "formula": "C", "defect": "Cl on a site of C", "symbol": "Cl_C", "charge": -2, "spin_S": "1/2", "method": "Every coupling is calculated by DFT, and not measured, in the plane-wave PAW program VASP 6.6.1 (a patched build), with the tensors as in Szász, Hornos, Marsman and Gali (Phys. Rev. B 88, 075202). Each is under its method's name: the screened hybrid HSE06; DD-PBE0, an unscreened hybrid with a share of 1/ε∞ = 0.173 of exact exchange (with ε∞ from r²SCAN in our DFT code); the meta-GGA r²SCAN; or the GGA PBEsol. With less exact exchange a trapped carrier tends to spread further. The cell has 216 sites, on r²SCAN's lattice from our DFT code, with the Γ point alone, a cutoff of 400 eV and the PAW files C and Cl_GW. The starting structure and the spin came from an earlier search over sites, shapes and spins, in r²SCAN and HSE06 in our DFT code. HSE06 relaxed it at that spin, aiming at forces under 0.05 eV/Å. Each method was then made self-consistent at that one structure and spin, from HSE06's orbitals. The contact term includes VASP's perturbative term for the core's polarisation at C, which VASP finds with a GGA's potential in every method. It leaves out the frozen core's polarisation at Cl. The calculation is scalar-relativistic, with no spin–orbit coupling, and so has no g shift and no orbital term. It has no vibrations either. Nuclear spins, moments and abundances are from EasySpin's table, after Stone (IAEA INDC(NDS)-0658 and 0650).", "lab_check": "For nuclei other than transition-metal guests' own, the method passed its check against 73 measured couplings of 45 centres: HSE06's median error in a coupling's size was 7%, with 65 within 30%. DD-PBE0's was 7%, r²SCAN's 10% and PBEsol's 19%. HSE06's median error in 16 measured quadrupole couplings' sizes was 8%, and 58 of 71 centres had the point group of their source's model. Signs weren't checked, and many of the measured values were read from abstracts or from others' tables. Another 8 measured centres have no finished calculation.", "known_error": "In tests in HSE06 on a few centres, the largest coupling of the atom with the most spin changed by up to 7% in a cell twice as large (5 centres, in SiC, AlN, Si₃N₄ and HfO₂), by up to 3% with a higher cutoff and finer grids (9 centres), and by under 1% when relaxed further (10). In the first two of those tests, weaker couplings changed by up to 11% and 6%. All of those were at the Γ point. For five more centres in smaller cells of InGaZnO₄, In₂O₃ and ZnO, three of them at a mean-value point, the higher cutoff and finer grids changed none by over 4%. In narrower gaps the spin reaches further, and the errors are larger: for Se⁺ in Si, in PBEsol, 512 sites on a mesh changed the nearest Si's coupling by about 20%, and a weaker one by over a factor of two. Each PAW file was tested on a few small radicals or free ions, against all-electron X2C in PySCF in the same functional, with the coupling's operator by our own code. Each isotope below has VASP's error in a for the worst test with s-like spin, and for the worst with pure p or d spin, whose a comes from polarisation alone, where there was such a test. Those errors are percentages of the all-electron HSE06 value, and a positive one lies on the side away from zero. With p or d spin, much of r²SCAN's and PBEsol's difference from HSE06 in a is this error in the core's treatment, so b and the atoms' spins compare the functionals more fairly. The field gradients weren't tested in that way. Quadrupole couplings of B, Zn, Ga, Ge and In may be somewhat off. Searching 47 defects again, with three times the random moves, found a state that was over 0.1 eV lower at 5 of their 154 stable charges (3%), all in oxides.", "definitions": "Couplings are for H = S·A·I, with the state's whole spin S, and include the sign of the isotope's magnetic moment. The isotropic part a is the contact term. The axial part b is half of the dipolar principal value of largest size, so an axial tensor has a + 2b along its axis and a − b across it. At g = 2, 28.0 MHz splits a line by 1 mT. Vzz is the electric field gradient's principal value of largest size, and η is |Vxx − Vyy|/|Vzz|. In the methods other than HSE06, b and Vzz are from the principal values whose axes lie nearest to HSE06's. An atom's spin is the net spin, in electrons, of all the space that is nearer to it than to any other atom, so a vacancy's is shared among its neighbours. The parts by angular momentum are those within its PAW sphere, which misses much of a diffuse orbital and can take in some of a neighbour's. Places are in Å from the defect's middle. They and the axes are in the Cartesian frame of the primitive cell below. A small v is a vacancy.", "structure_in_HSE06": {"in_words": "One Cl lies 0.45 Å from a 4-fold site of C, with 4 C at 1.73 to 2.19 Å.", "atoms_as_element_x_y_z_spin": ["Cl 0.00 0.00 0.00 0.20", "C 0.58 1.13 1.17 0.01", "C 0.58 -1.17 -1.13 0.01", "C -1.49 1.00 -1.01 0.51"]}, "spin_on_all_atoms_by_element": {"HSE06": {"C": 0.8, "Cl": 0.2}, "DD-PBE0": {"C": 0.81, "Cl": 0.2}, "r²SCAN": {"C": 0.81, "Cl": 0.19}, "PBEsol": {"C": 0.81, "Cl": 0.18}}, "isotopes": {"³⁵Cl": {"I": "3/2", "γ/2π_MHz/T": 4.177, "Q_barn": -0.0817, "natural_abundance_percent": 75.78, "tests_on_radicals": {"with s-like spin": {"all_electron_a_in_HSE06_MHz": 75.1, "VASP's_error_percent": {"HSE06": 2, "r²SCAN": -10, "PBEsol": 9}}, "with pure p spin": {"all_electron_a_in_HSE06_MHz": -17.0, "VASP's_error_percent": {"HSE06": -28, "r²SCAN": 82, "PBEsol": -97}}, "VASP's_error_in_b_in_HSE06_percent": 0}}, "¹³C": {"I": "1/2", "γ/2π_MHz/T": 10.708, "natural_abundance_percent": 1.07, "tests_on_radicals": {"with s-like spin": {"all_electron_a_in_HSE06_MHz": 288, "VASP's_error_percent": {"HSE06": 1, "r²SCAN": 9, "PBEsol": 5}}, "with pure p spin": {"all_electron_a_in_HSE06_MHz": 83.2, "VASP's_error_percent": {"HSE06": 5, "r²SCAN": 40, "PBEsol": 19}}, "VASP's_error_in_b_in_HSE06_percent": 3}}}, "about_the_shells": "No symmetry was imposed on the runs. The approximate point group has those of the crystal's operations that keep the nearby atoms within 0.07 Å (0.2 Å in a flexible network, if its bonds match), and the main spins and their couplings within 15%, in HSE06 or on a mesh if one was run. Spins and tensors are averaged over it, since the supercell and its k-point often have less symmetry than the defect. Where they split like nuclei by more than that, the group found is too low. A shell is the nuclei of one element that lie about as far from the defect's middle and whose principal values match within about 5% of the largest, by symmetry or by chance. Its values are their mean, and its place, neighbours and axis are those of one of them. Only the defect's own atoms, those with the most spin and the most strongly coupled are given, and none that lies nearly as close to the defect's image in the next cell. The values are for one frozen structure, whose spin can be gathered on fewer atoms than ESR finds. A real centre that hops or tunnels between like distortions shows their average, and one on another of the host's sites may differ.", "approximate_point_group": "Cs", "shells": [{"nucleus": "³⁵Cl", "count": 1, "role": "the defect's own", "place_Å": "0.00 0.00 0.00", "from_the_nearest_atom_with_the_most_spin_Å": 2.06, "neighbours": "3 C at 1.73 to 2.06 Å", "spin_on_each_atom": {"HSE06": 0.197, "DD-PBE0": 0.195, "r²SCAN": 0.187, "PBEsol": 0.185}, "spin_in_its_sphere_in_HSE06": {"s": 0.031, "p": 0.143, "d": 0.019}, "isotropic_a_MHz": {"HSE06": 279, "DD-PBE0": 271, "r²SCAN": 272, "PBEsol": 267}, "axial_b_MHz": {"HSE06": 36.6, "DD-PBE0": 36.3, "r²SCAN": 33.2, "PBEsol": 33.6}, "principal_values_in_HSE06_MHz": [353, 243, 243], "axis_of_b_in_HSE06": "0.77 -0.45 0.45", "quadrupole_coupling_eQVzz/h_MHz": {"HSE06": -67.6, "DD-PBE0": -65.5, "r²SCAN": -64.0, "PBEsol": -57.8}, "η_in_HSE06": 0.52}, {"nucleus": "¹³C", "count": 1, "role": "the one with the most spin in HSE06", "place_Å": "-1.49 1.00 -1.01", "neighbours": "3 C at 1.48 to 1.49 Å and 1 Cl at 2.06 Å", "spin_on_each_atom": {"HSE06": 0.51, "DD-PBE0": 0.493, "r²SCAN": 0.51, "PBEsol": 0.419}, "spin_in_its_sphere_in_HSE06": {"s": 0.035, "p": 0.332}, "isotropic_a_MHz": {"HSE06": 181, "DD-PBE0": 166, "r²SCAN": 212, "PBEsol": 121}, "core's_part_of_a_in_HSE06_MHz": -73.0, "axial_b_MHz": {"HSE06": 61.0, "DD-PBE0": 59.3, "r²SCAN": 63.4, "PBEsol": 50.3}, "principal_values_in_HSE06_MHz": [302, 120, 119], "axis_of_b_in_HSE06": "0.60 -0.56 0.56"}, {"nucleus": "¹³C", "count": 2, "place_Å": "-3.13 0.85 -2.66", "from_the_nearest_atom_with_the_most_spin_Å": 2.34, "neighbours": "4 C at 1.53 to 1.55 Å", "spin_on_each_atom": {"HSE06": 0.028, "DD-PBE0": 0.028, "r²SCAN": 0.028, "PBEsol": 0.026}, "spin_in_its_sphere_in_HSE06": {"s": 0.005, "p": 0.011}, "isotropic_a_MHz": {"HSE06": 37.4, "DD-PBE0": 36.6, "r²SCAN": 39.6, "PBEsol": 33.3}, "core's_part_of_a_in_HSE06_MHz": -1.59, "axial_b_MHz": {"HSE06": 2.54, "DD-PBE0": 2.47, "r²SCAN": 2.62, "PBEsol": 2.09}, "principal_values_in_HSE06_MHz": [42.5, 34.9, 34.7], "axis_of_b_in_HSE06": "-0.57 0.62 -0.54"}, {"nucleus": "¹³C", "count": 1, "place_Å": "2.19 -0.90 0.89", "from_the_nearest_atom_with_the_most_spin_Å": 4.56, "neighbours": "4 C at 1.53 to 1.59 Å", "spin_on_each_atom": {"HSE06": 0.011, "DD-PBE0": 0.011, "r²SCAN": 0.011, "PBEsol": 0.011}, "spin_in_its_sphere_in_HSE06": {"s": 0.003, "p": 0.001}, "isotropic_a_MHz": {"HSE06": 25.1, "DD-PBE0": 25.3, "r²SCAN": 26.6, "PBEsol": 23.9}, "core's_part_of_a_in_HSE06_MHz": 0.44, "axial_b_MHz": {"HSE06": 0.46, "DD-PBE0": 0.44, "r²SCAN": 0.41, "PBEsol": 0.38}, "principal_values_in_HSE06_MHz": [26.1, 24.8, 24.6], "axis_of_b_in_HSE06": "1.00 0.03 -0.03"}, {"nucleus": "¹³C", "count": 2, "place_Å": "-2.24 -0.03 -1.77", "from_the_nearest_atom_with_the_most_spin_Å": 1.48, "neighbours": "4 C at 1.48 to 1.56 Å", "spin_on_each_atom": {"HSE06": -0.002, "DD-PBE0": 0.0, "r²SCAN": -0.005, "PBEsol": 0.005}, "spin_in_its_sphere_in_HSE06": {"s": -0.004, "p": -0.016}, "isotropic_a_MHz": {"HSE06": -22.7, "DD-PBE0": -20.5, "r²SCAN": -23.4, "PBEsol": -13.7}, "core's_part_of_a_in_HSE06_MHz": 3.08, "axial_b_MHz": {"HSE06": 0.8, "DD-PBE0": 0.84, "r²SCAN": 0.74, "PBEsol": 0.88}, "principal_values_in_HSE06_MHz": [-24.0, -23.1, -21.1], "axis_of_b_in_HSE06": "0.50 0.62 0.61"}, {"nucleus": "¹³C", "count": 2, "place_Å": "-4.02 -0.03 -3.55", "from_the_nearest_atom_with_the_most_spin_Å": 3.73, "neighbours": "4 C at 1.53 to 1.54 Å", "spin_on_each_atom": {"HSE06": 0.01, "DD-PBE0": 0.01, "r²SCAN": 0.011, "PBEsol": 0.011}, "spin_in_its_sphere_in_HSE06": {"s": 0.002, "p": 0.005}, "isotropic_a_MHz": {"HSE06": 17.1, "DD-PBE0": 17.5, "r²SCAN": 18.8, "PBEsol": 19.8}, "core's_part_of_a_in_HSE06_MHz": -0.61, "axial_b_MHz": {"HSE06": 1.1, "DD-PBE0": 1.1, "r²SCAN": 1.17, "PBEsol": 1.01}, "principal_values_in_HSE06_MHz": [19.3, 16.0, 15.9], "axis_of_b_in_HSE06": "0.58 0.58 0.57"}, {"nucleus": "¹³C", "count": 1, "place_Å": "-1.33 2.66 -2.66", "from_the_nearest_atom_with_the_most_spin_Å": 2.35, "neighbours": "4 C at 1.53 to 1.55 Å", "spin_on_each_atom": {"HSE06": 0.015, "DD-PBE0": 0.015, "r²SCAN": 0.015, "PBEsol": 0.015}, "spin_in_its_sphere_in_HSE06": {"s": 0.002, "p": 0.004}, "isotropic_a_MHz": {"HSE06": 16.4, "DD-PBE0": 16.4, "r²SCAN": 18.2, "PBEsol": 17.1}, "core's_part_of_a_in_HSE06_MHz": -0.52, "axial_b_MHz": {"HSE06": 1.23, "DD-PBE0": 1.2, "r²SCAN": 1.26, "PBEsol": 1.04}, "principal_values_in_HSE06_MHz": [18.8, 15.5, 14.8], "axis_of_b_in_HSE06": "-0.48 0.62 -0.62"}, {"nucleus": "¹³C", "count": 2, "place_Å": "-1.34 2.65 0.93", "from_the_nearest_atom_with_the_most_spin_Å": 2.55, "neighbours": "4 C at 1.54 to 1.56 Å", "spin_on_each_atom": {"HSE06": 0.009, "DD-PBE0": 0.009, "r²SCAN": 0.01, "PBEsol": 0.008}, "spin_in_its_sphere_in_HSE06": {"s": 0.002, "p": 0.005}, "isotropic_a_MHz": {"HSE06": 12.1, "DD-PBE0": 11.5, "r²SCAN": 12.4, "PBEsol": 8.5}, "core's_part_of_a_in_HSE06_MHz": -0.69, "axial_b_MHz": {"HSE06": 1.06, "DD-PBE0": 1.03, "r²SCAN": 1.09, "PBEsol": 0.86}, "principal_values_in_HSE06_MHz": [14.2, 11.4, 10.7], "axis_of_b_in_HSE06": "0.34 0.84 0.42"}], "agreement_between_methods": {"about": "Each is against HSE06. The overlap is 1 − Σ|s − s′|/Σ(|s| + |s′|) over all atoms, and is 1 where their spins are the same. The counts and the mean are over the shells above that have a principal value of 5 MHz or more in HSE06, and the mean is of the changes' sizes, in the principal value whose axis lies nearest to that of HSE06's largest.", "DD-PBE0": {"overlap_of_the_atoms'_spins": 0.98, "shells_with_the_same_sign_of_a": "8 of 8", "same_strongest_shell": true, "mean_change_in_the_largest_principal_value_percent": 3}, "r²SCAN": {"overlap_of_the_atoms'_spins": 0.98, "shells_with_the_same_sign_of_a": "8 of 8", "same_strongest_shell": false, "mean_change_in_the_largest_principal_value_percent": 6}, "PBEsol": {"overlap_of_the_atoms'_spins": 0.89, "shells_with_the_same_sign_of_a": "8 of 8", "same_strongest_shell": true, "mean_change_in_the_largest_principal_value_percent": 16}}, "host_crystal": {"space_group": "Fd-3m", "primitive_cell_Å": ["0.0000 1.7799 -1.7799", "-1.7799 -1.7799 0.0000", "0.0000 1.7799 1.7799"], "supercell_matrix": [[-3, 0, 3], [-3, 0, -3], [-3, -6, -3]], "nearest_image_Å": 10.7}, "run_times": ["a rough start in PBEsol or PBEsol+U, an HSE06 relaxation, and the couplings in HSE06 and then in the three other methods, in VASP (216 atoms): 3,684 s on 16 vCPUs (AMD EPYC)."]}